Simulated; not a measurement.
{"formula": "Nb3Ni3C", "space_group": "Fd-3m", "property": "magnetic moments under pressure", "method": {"name": "r²SCAN, from cells of slightly less and more volume with the shape and atoms relaxed, at 0 K", "program": "dft", "known_error": "In our tests of r²SCAN on three strongly magnetic metals, the net moment's fall with pressure was within 12% of the measured one in two of them, but three times too small in YFe₂, and in 29 crystals whose d ln m/d ln V was 1 or more, another meta-GGA found no magnetic order in half, and typically differed by a factor of two in the rest."}, "caution": "The crystal's structure or ground state is in some doubt; see the notes after the results.", "values": {"log_moment_slope_with_log_volume": 5.89, "hydrostatic_bulk_modulus_GPa": 219}, "structure": {"origin_choice": 2, "cell": {"a": 11.315}, "sites": [["Nb", "48f", 0.4289, 0.125, 0.125], ["Ni", "16c", 0, 0, 0], ["Ni", "32e", 0.2056, 0.2056, 0.2056], ["C", "16d", 0.5, 0.5, 0.5]], "relaxed_in": "r²SCAN", "starting_structure": "a calculated one from the Materials Project"}, "ground_state": {"method": "r²SCAN", "program": "dft", "energy_above_hull_meV_per_atom": 87, "magnetic_order": "ferromagnetic"}, "notes_on_the_results": {"notes": ["With 2% less and more volume (steps of 0.02 in ln V), and the shape and atoms relaxed, in the same magnetic order, the pressure changes by +4.59 and −4.16 GPa, which is a bulk modulus of 219 GPa.", "The integral of the spin density's size, which is 0.22 μB per atom, changes by −11.36% when squeezed and by +12.21% when stretched, so d ln m/d ln V is 5.89. The net moment changes by −0.125 and +0.132 μB per formula unit.", "The remaining notes are on the crystal's structure and ground state.", "DFT often gives a metal weak moments that the real one lacks, so this one's may not be real."]}, "run_times": {"this_property": ["r²SCAN relaxation in a fixed cell, 3 runs (28 atoms, 6×6×6 k-mesh, spin-polarised): from 42 s (3 steps) to 78 s (4 steps) on 16 vCPUs (AMD EPYC), summing to 3.3 min."]}}